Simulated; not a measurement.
{"formula": "Cs3Ge2I4Cl3", "space_group": "Imm2", "property": "electric field gradients and quadrupole couplings", "method": {"name": "r²SCAN+rVV10", "program": "dft", "known_error": "In our tests on 74 crystals, 83 quadrupole couplings of various elements lay typically 10% from the measured ones, and within 25% four times in five, though small ones can be far off."}, "notes": ["The gradients are for atoms at rest. Vzz is the tensor's principal value of largest size. A coupling is the size of eQVzz/h, for the isotope's tabulated quadrupole moment Q (Stone, IAEA, INDC(NDS)-0833, 2021). A site's number counts its element's sites in the structure's order.", "Spin–orbit coupling is left out, which can move the gradients at and beside I. In our tests it moved some heavy elements' by next to nothing, and Bi's in Bi₂Se₃ by over half."], "caution": "Some of these results are doubtful; see the notes after them.", "structure": {"cell": {"a": 5.314, "b": 29.639, "c": 5.853}, "sites": [["Cs", "2a", 0, 0, 0], ["Cs", "4d", 0, 0.1791, 0.0632], ["Ge", "4d", 0, 0.4097, 0.0595], ["I", "4d", 0, 0.3079, 0.0644], ["I", "4d", 0, 0.4112, 0.5763], ["Cl", "2b", 0, 0.5, 0.0686], ["Cl", "4d", 0, 0.0902, 0.5685]], "relaxed_in": "r²SCAN+rVV10", "starting_structure": "a calculated one from the Alexandria database"}, "values": {"sites": {"Cs1": {"Vzz_1e21_V_per_m2": 2.4, "asymmetry": 0.26, "isotope": "133Cs", "quadrupole_coupling_size_MHz": 0.199, "highest_NQR_line_MHz": 0.042}, "Cs2": {"Vzz_1e21_V_per_m2": 0.141, "asymmetry": 0.86, "isotope": "133Cs", "quadrupole_coupling_size_MHz": 0.012, "highest_NQR_line_MHz": 0.002}, "Ge": {"Vzz_1e21_V_per_m2": -4.58, "asymmetry": 0.62, "isotope": "73Ge", "quadrupole_coupling_size_MHz": 21.7, "highest_NQR_line_MHz": 3.5}, "I1": {"Vzz_1e21_V_per_m2": 23.5, "asymmetry": 0.13, "isotope": "127I", "quadrupole_coupling_size_MHz": 391, "highest_NQR_line_MHz": 117}, "I2": {"Vzz_1e21_V_per_m2": 46.1, "asymmetry": 0.02, "isotope": "127I", "quadrupole_coupling_size_MHz": 767, "highest_NQR_line_MHz": 230}, "Cl1": {"Vzz_1e21_V_per_m2": 13.8, "asymmetry": 0.01, "Vzz_axis": "along b (towards a neighbouring Ge)", "isotope": "35Cl", "quadrupole_coupling_size_MHz": 27.2, "highest_NQR_line_MHz": 13.6}, "Cl2": {"Vzz_1e21_V_per_m2": 14.0, "asymmetry": 0.07, "Vzz_axis": "along a (towards a neighbouring Ge)", "isotope": "35Cl", "quadrupole_coupling_size_MHz": 27.7, "highest_NQR_line_MHz": 13.9}}}, "ground_state": {"method": "r²SCAN+rVV10", "program": "dft", "energy_above_hull_meV_per_atom": 44, "magnetic_order": "none"}, "notes_on_the_results": {"notes": ["By Löwdin's projections, Cl1's p orbital along the axis of Vzz holds 1.63 electrons, and the two across it 1.90 each on average; Cl2's p orbital along the axis of Vzz holds 1.62 electrons, and the two across it 1.90 each on average. These counts move charge from anions to cations, so they compare only between sites with like neighbours, and to about 0.03 electron. In our tests such counts followed large changes of a gradient, but not always those of about 10%.", "Where the asymmetry is near 1, Vzz's sign and axis say little.", "The remaining notes are on the crystal's structure and ground state.", "At its size, the gap in r²SCAN+rVV10 is typically 20 to 40% too narrow, by our tests, and can be under half the real one."]}, "run_times": {"this_property": ["r²SCAN+rVV10 single point with electric field gradients (12 atoms, 96 k-points): 83 s on 4 vCPUs (Intel Xeon).", "r²SCAN+rVV10 single point (12 atoms, 96 k-points): 1.9 min on 4 vCPUs (Intel Xeon).", "Together these used 13 vCPU-minutes."]}}